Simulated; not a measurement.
{"material": "amorphous Si₀.₈Sc₀.₂O₁.₆₃N₀.₁₈ on monolayer WSe₂", "family": "amorphous insulators on monolayer channels", "design": {"channel": "WSe2", "host": "Si", "guest": "Sc", "share": 0.2, "nitrogen": 0.1}, "what": "one periodic stack of amorphous Si₀.₈Sc₀.₂O₁.₆₃N₀.₁₈ and monolayer WSe₂, with two interfaces", "formula": "Sc10W12H8N10O84Se24Si40", "method": "A stack is periodic, with one perfect trigonal prismatic sheet of 12 formula units between the two faces of a film of the insulator. The film was melted and quenched alone by the learned potential PET-MAD, with every mass set to 25 u, and four hydrogens on each face, which extra anions balance (two H₂O in an oxide). Restraints kept it within 21 Å, the anions apart, and each hydrogen on an anion near its face. That potential, with D3's dispersion, laid the sheet on the film and set the stack's height. Then r²SCAN+rVV10 relaxed its atoms for up to about eight steps at Γ, and r²SCAN at one other k-point lined up the sheet and the film's middle by the potentials at their atoms. The insulator's edges are medians over 6 cells of the glass alone, which PET-MAD quenched and r²SCAN relaxed. They are from PBE0 with 1/ε∞ of exact exchange, in one snapshot of PET-MAD's zero-point and 300 K vibrations. The sheet is cut from the 2H crystal, as r²SCAN+rVV10 relaxes that. Its edges are the free sheet's in HSE06, each moved as spin–orbit coupling moves r²SCAN's. The code is our DFT code, but for the crystal, the spin–orbit shifts and the glass's ε∞, which are VASP's.", "check_against_measurements": {"summary": "This method failed its check, against 20 barriers for holes by photoemission on MoS₂ and WS₂ of one or more layers. A change of insulator was 1.31 eV off (root mean square), where 0.5 was allowed and predicting no change gives 1.28. The values were 1.0 eV off, and the worst, one each of TiO₂ and ZnO, 2.5 eV. Three changes of channel on silica were 0.95 eV off, against 0.57. Six conduction edges by internal photoemission were from 0.4 eV too low to 1.4 eV too high. These figures are from before hydrogen was tethered to the anions in the melt. The channel's gap, which the barrier for electrons subtracts, is unchecked, as are the density, the permittivity and the bonds.", "properties": {}}, "caveats": ["The barriers rest on the dipoles of the film's faces, which the potential and the assumed amount of hydrogen set, and the standard errors leave that out. The potential feels no long-range field, and nothing keeps a film unpolarised. So a stack's barriers are for the film's middle, between faces whose own can differ by 2 eV. An insulator that is grown on a sheet may meet it quite differently, and its screening of the sheet's gap isn't included.", "A stack has a gap if r²SCAN gives it over 0.3 eV at its one k-point. The others are averaged in, and the mean is unsound if they are the majority.", "By our own rule, a cell is partly crystallised if its cations' strongest Bragg peak is over half a perfect crystal's. Glassy ones have 0.15 to 0.4 of it, and some lie between.", "The hybrid's gaps of these glasses can miss those of real films by about 2 eV either way. Silica's is 9.9 eV against a measured 8.9 (Afanas'ev and Stesmans, 2000).", "The quick quench leaves defects in some films, such as molecules of water, or silicon with under four anions."], "against_photoemission": "This very pair wasn't compared. In the check's SiO₂ on multilayer WSe₂, the insulator's conduction edge over the channel's valence edge is 0.41 eV below one group's measured value. Nitrogen moves the valence edge, and this design may miss by another amount.", "this_stack": {"electron_barrier_ev": 1.889, "hole_barrier_ev": 3.773, "r2scan_gap_at_one_k_point_ev": 2.188}, "mean_of_all_stacks": {"electron_barrier_ev": 1.997, "hole_barrier_ev": 3.656, "percent_with_a_gap": 100.0}, "partly_crystallised": false, "strongest_bragg_peak_of_the_cations": 0.169, "closest_pair_across_without_hydrogen": {"atoms": "Se–O", "angstrom": 2.9}, "hydrogens_on_no_anion": 0, "quench_ps": 14.7, "structure_from_learned_potential": {"lattice_angstrom": [[11.424, 0.0, 0.0], [-5.712, 9.894, 0.0], [0.0, 0.0, 28.585]], "sites_fractional": [["W", 0.1486, 0.68, 0.0579], ["Se", 0.8157, 0.3462, 0.9996], ["Se", 0.8144, 0.3452, 0.1161], ["W", 0.3141, 0.0117, 0.0571], ["Se", 0.9816, 0.6796, 0.0002], ["Se", 0.9819, 0.679, 0.1165], ["W", 0.1487, 0.1804, 0.0571], ["Se", 0.815, 0.8468, 0.0018], ["Se", 0.8148, 0.8456, 0.1168], ["W", 0.3148, 0.5135, 0.0567], ["Se", 0.9804, 0.1786, 0.9996], ["Se", 0.9838, 0.1808, 0.1164], ["W", 0.4813, 0.8465, 0.0576], ["Se", 0.1471, 0.5129, 0.9992], ["Se", 0.1488, 0.513, 0.1155], ["W", 0.4814, 0.3465, 0.0568], ["Se", 0.1466, 0.0115, 0.9993], ["Se", 0.15, 0.0153, 0.1156], ["W", 0.6482, 0.6786, 0.0583], ["Se", 0.3151, 0.3466, 0.9984], ["Se", 0.3155, 0.3485, 0.1142], ["W", 0.8156, 0.014, 0.0588], ["Se", 0.4836, 0.6806, 0.9992], ["Se", 0.4806, 0.679, 0.1154], ["W", 0.6488, 0.179, 0.0575], ["Se", 0.3147, 0.8455, 0.9993], ["Se", 0.3152, 0.847, 0.116], ["W", 0.8153, 0.5123, 0.0581], ["Se", 0.482, 0.1788, 0.999], ["Se", 0.4798, 0.1789, 0.114], ["W", 0.9823, 0.846, 0.0586], ["Se", 0.6495, 0.5134, 0.9999], ["Se", 0.6471, 0.5109, 0.116], ["W", 0.9816, 0.3458, 0.0579], ["Se", 0.65, 0.0125, 0.9998], ["Se", 0.6472, 0.0126, 0.1163], ["O", 0.6498, 0.7803, 0.8751], ["Si", 0.3462, 0.3666, 0.8328], ["O", 0.0462, 0.5166, 0.5522], ["Si", 0.1638, 0.7472, 0.7633], ["O", 0.9878, 0.3287, 0.3205], ["O", 0.9512, 0.2809, 0.5032], ["O", 0.3853, 0.9501, 0.837], ["O", 0.7334, 0.8236, 0.3037], ["Si", 0.8138, 0.6688, 0.5798], ["O", 0.8586, 0.666, 0.5267], ["O", 0.9919, 0.5012, 0.4616], ["N", 0.5687, 0.2254, 0.2213], ["Sc", 0.3213, 0.4061, 0.2578], ["O", 0.8779, 0.2391, 0.2395], ["Sc", 0.3701, 0.6754, 0.2828], ["O", 0.8102, 0.3398, 0.3996], ["Si", 0.055, 0.4526, 0.5035], ["Si", 0.8189, 0.6766, 0.4731], ["O", 0.9703, 0.392, 0.691], ["O", 0.6863, 0.317, 0.8234], ["O", 0.9031, 0.9136, 0.374], ["O", 0.9063, 0.3721, 0.8701], ["O", 0.8371, 0.5652, 0.6122], ["O", 0.586, 0.0901, 0.401], ["N", 0.111, 0.8114, 0.8697], ["Sc", 0.4554, 0.6933, 0.8608], ["Si", 0.9771, 0.7395, 0.8291], ["Si", 0.4967, 0.6162, 0.5841], ["O", 0.4894, 0.6618, 0.526], ["O", 0.8288, 0.3306, 0.6205], ["O", 0.159, 0.2027, 0.7245], ["N", 0.4004, 0.443, 0.5782], ["O", 0.1581, 0.3812, 0.3898], ["Si", 0.7259, 0.4973, 0.3359], ["O", 0.7251, 0.1343, 0.5478], ["O", 0.4587, 0.7794, 0.8005], ["Si", 0.4196, 0.2042, 0.2376], ["Si", 0.1639, 0.1218, 0.6789], ["O", 0.3074, 0.5504, 0.2202], ["O", 0.5031, 0.6015, 0.2714], ["O", 0.5597, 0.8911, 0.6983], ["O", 0.3938, 0.1487, 0.7634], ["O", 0.5278, 0.4174, 0.5069], ["O", 0.7491, 0.4605, 0.2843], ["O", 0.7232, 0.3822, 0.6817], ["O", 0.1162, 0.6195, 0.728], ["N", 0.604, 0.3396, 0.3638], ["O", 0.2471, 0.2256, 0.637], ["Si", 0.7848, 0.2007, 0.4984], ["Si", 0.8442, 0.4184, 0.827], ["O", 0.6979, 0.1941, 0.3197], ["Si", 0.0369, 0.6566, 0.337], ["O", 0.1789, 0.265, 0.8202], ["O", 0.1845, 0.2297, 0.5467], ["Si", 0.8203, 0.9533, 0.3379], ["Sc", 0.1404, 0.0871, 0.2417], ["Si", 0.6111, 0.7794, 0.4925], ["O", 0.2444, 0.4951, 0.3089], ["O", 0.0422, 0.8874, 0.2206], ["O", 0.617, 0.9576, 0.612], ["O", 0.05, 0.6602, 0.2808], ["O", 0.1913, 0.4498, 0.4951], ["Si", 0.6714, 0.2329, 0.3707], ["Si", 0.7999, 0.8091, 0.8812], ["Si", 0.8089, 0.3044, 0.6789], ["O", 0.3543, 0.3365, 0.3616], ["Si", 0.4828, 0.6967, 0.403], ["O", 0.1531, 0.8238, 0.3472], ["O", 0.6493, 0.5849, 0.3413], ["O", 0.146, 0.4114, 0.7533], ["Si", 0.3015, 0.3918, 0.4046], ["O", 0.7444, 0.8575, 0.6588], ["Si", 0.9679, 0.2232, 0.2785], ["Si", 0.2394, 0.3156, 0.5947], ["O", 0.1427, 0.0042, 0.4037], ["O", 0.4842, 0.0773, 0.69], ["O", 0.98, 0.0426, 0.4586], ["Si", 0.5997, 0.6792, 0.3163], ["Si", 0.7258, 0.4045, 0.6236], ["O", 0.6937, 0.8982, 0.529], ["N", 0.3114, 0.8829, 0.7474], ["Si", 0.8321, 0.4286, 0.4469], ["Si", 0.1202, 0.4445, 0.3458], ["O", 0.7455, 0.3139, 0.4865], ["N", 0.5874, 0.3349, 0.5942], ["Sc", 0.1674, 0.8524, 0.266], ["O", 0.1336, 0.0041, 0.3054], ["O", 0.9022, 0.9576, 0.9049], ["O", 0.7443, 0.1562, 0.6995], ["O", 0.4338, 0.2868, 0.2878], ["O", 0.6452, 0.6044, 0.5777], ["Si", 0.5359, 0.4166, 0.5625], ["O", 0.4137, 0.2823, 0.8524], ["Sc", 0.0409, 0.4601, 0.6154], ["O", 0.1029, 0.5724, 0.3603], ["Si", 0.2537, 0.8008, 0.8596], ["Si", 0.9881, 0.9415, 0.4226], ["N", 0.4805, 0.6909, 0.6287], ["O", 0.9211, 0.4161, 0.7782], ["Si", 0.4406, 0.2655, 0.3449], ["O", 0.8847, 0.5761, 0.8356], ["Sc", 0.0948, 0.2172, 0.4882], ["O", 0.301, 0.0452, 0.239], ["N", 0.5604, 0.8308, 0.4409], ["Si", 0.8827, 0.9349, 0.6294], ["O", 0.8947, 0.8189, 0.6001], ["O", 0.6982, 0.7133, 0.4727], ["O", 0.3403, 0.8311, 0.2628], ["Si", 0.5907, 0.0399, 0.7129], ["Si", 0.0423, 0.4611, 0.742], ["O", 0.572, 0.0368, 0.7702], ["O", 0.9457, 0.7967, 0.4461], ["Si", 0.5924, 0.8381, 0.65], ["O", 0.1944, 0.6981, 0.8137], ["Si", 0.1962, 0.9866, 0.3543], ["O", 0.3231, 0.2611, 0.2144], ["O", 0.0388, 0.772, 0.7757], ["O", 0.1469, 0.3788, 0.6116], ["N", 0.4943, 0.7219, 0.346], ["O", 0.8834, 0.5975, 0.3564], ["O", 0.2301, 0.0293, 0.691], ["Sc", 0.378, 0.4558, 0.4963], ["Sc", 0.4915, 0.1873, 0.8214], ["Si", 0.7253, 0.0066, 0.5709], ["O", 0.2677, 0.294, 0.4497], ["O", 0.3575, 0.1011, 0.3539], ["O", 0.8782, 0.8021, 0.8339], ["Si", 0.3511, 0.0385, 0.7229], ["N", 0.4138, 0.5466, 0.4264], ["O", 0.9102, 0.0729, 0.3014], ["O", 0.3247, 0.7447, 0.8936], ["O", 0.7307, 0.9917, 0.3714], ["Si", 0.6526, 0.9984, 0.4173], ["Sc", 0.7435, 0.2948, 0.2612], ["O", 0.7807, 0.5367, 0.4465], ["O", 0.8705, 0.0376, 0.592], ["Si", 0.4344, 0.9002, 0.7883], ["O", 0.8058, 0.6981, 0.9171], ["O", 0.0109, 0.0195, 0.662], ["O", 0.117, 0.2503, 0.2589], ["O", 0.7509, 0.0864, 0.4595], ["O", 0.38, 0.4975, 0.863], ["Si", 0.2101, 0.3158, 0.7651], ["O", 0.3729, 0.4058, 0.775], ["H", 0.5614, 0.1666, 0.1935], ["H", 0.4136, 0.9195, 0.2545], ["H", 0.232, 0.5311, 0.2], ["H", 0.9479, 0.8223, 0.2169], ["H", 0.0031, 0.42, 0.8727], ["H", 0.7814, 0.613, 0.9025], ["H", 0.9503, 0.0299, 0.883], ["H", 0.1022, 0.8664, 0.8957]]}, "structure_after_r2scan": {"lattice_angstrom": [[11.424, 0.0, 0.0], [-5.712, 9.894, 0.0], [0.0, 0.0, 28.585]], "sites_fractional": [["W", 0.1173, 0.6984, 0.0613], ["Se", 0.7834, 0.3656, 0.0018], ["Se", 0.7833, 0.3643, 0.1189], ["W", 0.2821, 0.0308, 0.0605], ["Se", 0.9518, 0.6987, 0.0033], ["Se", 0.949, 0.6969, 0.1194], ["W", 0.1163, 0.1993, 0.0599], ["Se", 0.7828, 0.8646, 0.0032], ["Se", 0.7826, 0.8649, 0.1197], ["W", 0.2833, 0.5324, 0.0599], ["Se", 0.9488, 0.1979, 0.0016], ["Se", 0.9505, 0.1988, 0.1189], ["W", 0.4498, 0.8653, 0.0603], ["Se", 0.1162, 0.5325, 0.0019], ["Se", 0.1167, 0.5305, 0.1191], ["W", 0.449, 0.3652, 0.0601], ["Se", 0.1151, 0.0305, 0.0022], ["Se", 0.117, 0.0346, 0.1191], ["W", 0.6165, 0.6978, 0.061], ["Se", 0.2829, 0.3656, 0.0012], ["Se", 0.2826, 0.3664, 0.118], ["W", 0.7834, 0.0318, 0.0608], ["Se", 0.4513, 0.699, 0.0018], ["Se", 0.4496, 0.6989, 0.1187], ["W", 0.6167, 0.1982, 0.0601], ["Se", 0.2822, 0.8643, 0.0021], ["Se", 0.2841, 0.8656, 0.1194], ["W", 0.7827, 0.5312, 0.0608], ["Se", 0.4488, 0.1975, 0.0017], ["Se", 0.4489, 0.1982, 0.1174], ["W", 0.9495, 0.8648, 0.0614], ["Se", 0.6162, 0.5316, 0.0023], ["Se", 0.6152, 0.5301, 0.1194], ["W", 0.9499, 0.3648, 0.0604], ["Se", 0.617, 0.0314, 0.0018], ["Se", 0.6162, 0.0316, 0.1189], ["O", 0.6529, 0.7821, 0.8755], ["Si", 0.3512, 0.3668, 0.8322], ["O", 0.0512, 0.5083, 0.5524], ["Si", 0.167, 0.7468, 0.7644], ["O", 0.9992, 0.3208, 0.3192], ["O", 0.9583, 0.2752, 0.5025], ["O", 0.389, 0.9509, 0.837], ["O", 0.7403, 0.8161, 0.3018], ["Si", 0.8235, 0.665, 0.5795], ["O", 0.8678, 0.6613, 0.5263], ["O", 0.9993, 0.4959, 0.4612], ["N", 0.5757, 0.2141, 0.2204], ["Sc", 0.3294, 0.4006, 0.2544], ["O", 0.8871, 0.2293, 0.2384], ["Sc", 0.3771, 0.6684, 0.2813], ["O", 0.8195, 0.3346, 0.3985], ["Si", 0.0617, 0.4469, 0.5033], ["Si", 0.8287, 0.6723, 0.4725], ["O", 0.9773, 0.3897, 0.6912], ["O", 0.6924, 0.3142, 0.8239], ["O", 0.9093, 0.9014, 0.3723], ["O", 0.9118, 0.3712, 0.8712], ["O", 0.846, 0.5608, 0.6118], ["O", 0.5959, 0.0838, 0.3991], ["N", 0.1136, 0.8095, 0.8709], ["Sc", 0.4586, 0.6935, 0.8624], ["Si", 0.9798, 0.7378, 0.8305], ["Si", 0.5067, 0.6132, 0.5833], ["O", 0.4976, 0.6561, 0.525], ["O", 0.8372, 0.3249, 0.6204], ["O", 0.1698, 0.2064, 0.7226], ["N", 0.4104, 0.4398, 0.578], ["O", 0.1675, 0.3725, 0.3891], ["Si", 0.736, 0.4889, 0.3332], ["O", 0.7319, 0.129, 0.5465], ["O", 0.463, 0.7788, 0.8017], ["Si", 0.4279, 0.1978, 0.2355], ["Si", 0.1725, 0.1204, 0.6782], ["O", 0.3095, 0.5461, 0.2201], ["O", 0.5103, 0.595, 0.2692], ["O", 0.5673, 0.8876, 0.6978], ["O", 0.4021, 0.1486, 0.763], ["O", 0.5355, 0.4131, 0.5065], ["O", 0.76, 0.4521, 0.2818], ["O", 0.7299, 0.377, 0.681], ["O", 0.1166, 0.6183, 0.7291], ["N", 0.6137, 0.3319, 0.3612], ["O", 0.2555, 0.2195, 0.6351], ["Si", 0.7921, 0.1951, 0.497], ["Si", 0.8506, 0.4162, 0.8276], ["O", 0.7112, 0.189, 0.3181], ["Si", 0.0486, 0.6489, 0.3356], ["O", 0.185, 0.2645, 0.8184], ["O", 0.1977, 0.2311, 0.5444], ["Si", 0.8282, 0.9442, 0.3363], ["Sc", 0.1477, 0.078, 0.2375], ["Si", 0.6194, 0.774, 0.4916], ["O", 0.2563, 0.4864, 0.3084], ["O", 0.05, 0.8769, 0.2196], ["O", 0.6255, 0.9555, 0.6114], ["O", 0.0666, 0.6526, 0.2797], ["O", 0.1981, 0.4446, 0.4942], ["Si", 0.6823, 0.2267, 0.3688], ["Si", 0.8037, 0.813, 0.8824], ["Si", 0.8164, 0.3002, 0.679], ["O", 0.3652, 0.3287, 0.3614], ["Si", 0.4931, 0.6882, 0.4019], ["O", 0.1613, 0.8157, 0.3466], ["O", 0.6591, 0.5764, 0.3383], ["O", 0.1565, 0.4147, 0.7521], ["Si", 0.3116, 0.384, 0.4039], ["O", 0.7524, 0.8551, 0.6577], ["Si", 0.978, 0.2146, 0.2773], ["Si", 0.2493, 0.3121, 0.5936], ["O", 0.1511, 0.9992, 0.4012], ["O", 0.4904, 0.0725, 0.6899], ["O", 0.988, 0.0387, 0.4553], ["Si", 0.6078, 0.6705, 0.3141], ["Si", 0.735, 0.3997, 0.623], ["O", 0.7007, 0.8921, 0.5286], ["N", 0.3159, 0.8807, 0.7476], ["Si", 0.8402, 0.4233, 0.4457], ["Si", 0.1314, 0.4366, 0.3447], ["O", 0.7529, 0.3082, 0.4851], ["N", 0.5981, 0.3309, 0.5928], ["Sc", 0.177, 0.8453, 0.2636], ["O", 0.1432, 0.9951, 0.3029], ["O", 0.9062, 0.9622, 0.9048], ["O", 0.7511, 0.1518, 0.6997], ["O", 0.4411, 0.2792, 0.2861], ["O", 0.6546, 0.6008, 0.5771], ["Si", 0.5461, 0.4134, 0.562], ["O", 0.4189, 0.283, 0.8521], ["Sc", 0.0504, 0.4555, 0.6158], ["O", 0.1145, 0.5649, 0.3595], ["Si", 0.2574, 0.8017, 0.8607], ["Si", 0.9968, 0.9351, 0.4204], ["N", 0.4892, 0.6886, 0.6273], ["O", 0.927, 0.4097, 0.779], ["Si", 0.4497, 0.2575, 0.3429], ["O", 0.8902, 0.5737, 0.8343], ["Sc", 0.1017, 0.2118, 0.4863], ["O", 0.3076, 0.0395, 0.2365], ["N", 0.5696, 0.8243, 0.4397], ["Si", 0.8912, 0.9322, 0.6288], ["O", 0.9035, 0.8154, 0.5997], ["O", 0.708, 0.7089, 0.4723], ["O", 0.3537, 0.829, 0.2634], ["Si", 0.5967, 0.0353, 0.7131], ["Si", 0.0482, 0.4599, 0.7426], ["O", 0.5768, 0.0329, 0.7701], ["O", 0.9561, 0.7927, 0.4458], ["Si", 0.6005, 0.8357, 0.6494], ["O", 0.2001, 0.6991, 0.8145], ["Si", 0.2048, 0.9791, 0.3521], ["O", 0.3338, 0.2572, 0.2122], ["O", 0.0446, 0.7747, 0.7772], ["O", 0.1564, 0.3746, 0.6106], ["N", 0.504, 0.7116, 0.3451], ["O", 0.8937, 0.589, 0.354], ["O", 0.2374, 0.0273, 0.6908], ["Sc", 0.3833, 0.4476, 0.4965], ["Sc", 0.4968, 0.1869, 0.822], ["Si", 0.7329, 0.0023, 0.5701], ["O", 0.2763, 0.2874, 0.4494], ["O", 0.3666, 0.0932, 0.352], ["O", 0.8795, 0.7986, 0.8357], ["Si", 0.3582, 0.0367, 0.7231], ["N", 0.4226, 0.5391, 0.4261], ["O", 0.9205, 0.065, 0.3007], ["O", 0.3303, 0.7481, 0.8947], ["O", 0.7414, 0.985, 0.3704], ["Si", 0.6622, 0.9922, 0.4159], ["Sc", 0.7532, 0.2861, 0.2585], ["O", 0.7898, 0.5325, 0.4456], ["O", 0.8789, 0.0338, 0.5907], ["Si", 0.438, 0.8985, 0.789], ["O", 0.8084, 0.7068, 0.9205], ["O", 0.0191, 0.0184, 0.6613], ["O", 0.1261, 0.2412, 0.2572], ["O", 0.7596, 0.0809, 0.4584], ["O", 0.381, 0.4967, 0.8624], ["Si", 0.2194, 0.3178, 0.7639], ["O", 0.3814, 0.4069, 0.7746], ["H", 0.5682, 0.1548, 0.1927], ["H", 0.4284, 0.9157, 0.2541], ["H", 0.2312, 0.5289, 0.2018], ["H", 0.9593, 0.8089, 0.2114], ["H", 0.0084, 0.414, 0.8737], ["H", 0.7554, 0.6133, 0.9115], ["H", 0.9567, 0.0344, 0.8831], ["H", 0.1009, 0.8565, 0.8989]]}, "definitions": "The barrier for holes is the channel's valence edge less the insulator's, and that for electrons is the insulator's conduction edge less the channel's. By our own rule, the glass's valence edge passes over one filled level for every 20 anions, which in oxides usually puts it 0.2 to 0.7 eV under the highest, and with nitrogen can put it further. Its conduction edge passes over up to as many empty levels that are spread over fewer than ten atoms.", "run_times": ["r²SCAN and HSE06 on the channel in our DFT code, 2 runs (3 to 12 atoms): 24 to 45 s each on 16 vCPUs (AMD EPYC, Intel Xeon).", "melt, quench and vibrations of the glass with PET-MAD, 6 runs (115 atoms): 2,435 to 3,350 s each on 4 vCPUs (AMD EPYC).", "r²SCAN relaxation of the glass in our DFT code, 6 runs (115 atoms): 192 to 335 s each on 16 vCPUs (AMD EPYC, Intel Xeon).", "levels of the glass in our DFT code, once with HSE06 and twice with dielectric-dependent PBE0, 6 runs (115 atoms): 290 to 438 s each on 16 vCPUs (AMD EPYC, Intel Xeon).", "melt and quench of the film with PET-MAD, 16 runs (152 atoms): 2,594 to 3,321 s each on 4 vCPUs (AMD EPYC).", "relaxation of the sheet on the film with PET-MAD and D3, 16 runs (188 atoms): 354 to 867 s each on 4 vCPUs (AMD EPYC, Intel Xeon).", "r²SCAN+rVV10 relaxation of the stack in our DFT code, 16 runs (188 atoms): 85 to 270 s each on 16 vCPUs (AMD EPYC, Intel Xeon)."]}